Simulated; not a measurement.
{"formula": "Co2OF3", "space_group": "C2/m", "property": "Bader charges", "method": {"name": "r²SCAN+U (U = 2.3 eV on Co), with Bader's analysis of the density", "program": "our DFT code", "known_error": "In our tests on over 100 crystals, our DFT code's and VASP's mean charges of an element differed by 0.01 e in the median, and by about 0.3 e at most, in perchlorates, where our DFT code's match a calculation with all the electrons."}, "notes": ["Sites are numbered by element in the order of the structure's list, and are given only where an element's atoms differ by 0.05 e or more.", "A Bader charge is not an oxidation state: in a salt it's usually smaller, and in an alloy it also counts how the atoms share the space.", "Our own script averages the atoms' charges, and gives any maximum of the density on a bond between two like atoms of a non-metal or metalloid to those atoms.", "The remaining notes are on the crystal's structure and ground state.", "In our tests on five chlorides and bromides, the gap in r²SCAN with a U was up to 1.5 eV too narrow. We have tested no fluoride, whose gap may be several eV too narrow.", "r²SCAN+U can choose the wrong magnetic order, or give one to a crystal that really has none."], "caution": "The crystal's structure or ground state is in some doubt; see the notes after the results.", "structure": {"cell": {"a": 8.983, "b": 6.531, "c": 8.995, "beta": 93.31}, "sites": [["Co", "2a", 0, 0, 0], ["Co", "2d", 0, 0.5, 0.5], ["Co", "4i", 0.1471, 0, 0.6142], ["Co", "4i", 0.2405, 0, 0.2625], ["Co", "4i", 0.3934, 0, 0.8952], ["O", "4g", 0, 0.2806, 0], ["O", "4i", 0.278, 0, 0.4795], ["F", "4h", 0, 0.1912, 0.5], ["F", "4i", 0.0101, 0, 0.2334], ["F", "4i", 0.2252, 0, 0.0351], ["F", "4i", 0.4699, 0, 0.2713], ["F", "8j", 0.2424, 0.3087, 0.2416]], "relaxed_in": "r²SCAN+U (U = 2.3 eV on Co)", "starting_structure": "a calculated one from the Materials Project"}, "values": {"mean_charges_e": {"Co": 1.68, "O": -1.07, "F": -0.76}, "charges_of_unlike_sites_e": {"Co1": 1.83, "Co2": 1.55, "Co3": 1.79, "Co4": 1.55, "Co5": 1.68}, "mean_basin_volumes_Å3": {"Co": 8.4, "O": 12.9, "F": 12.0}}, "ground_state": {"method": "r²SCAN+U", "program": "our DFT code", "energy_above_hull_meV_per_atom": 69, "magnetic_order": "ferrimagnetic", "kind_of_order_is_decided_in_this_method": false}, "notes_on_the_results": {"notes": ["The remaining notes are on the crystal's structure and ground state.", "Another structure of this formula, one from the Materials Project in space group Imma, lies 8 meV per atom below the crystal."]}, "run_times": {"this_property": ["Our DFT code, r²SCAN+U single point with Bader charges (24 atoms, 144 k-points, spin-polarised): 93 s on 16 vCPUs (Intel Xeon)."]}}